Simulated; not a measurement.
{"formula": "MnRuPdGa", "space_group": "F-43m", "property": "altermagnetism and spin splitting", "method": {"name": "r²SCAN", "program": "dft", "known_error": "Its classing of a given order agreed with a second analysis for all 137 antiferromagnets in our tests, so it is as sure as the calculated order and structure."}, "notes": ["In the calculated order, spins are opposed in half of the Mn–Mn pairs at 4.29 Å and in all at 6.06 Å. The real crystal's pattern can be another.", "The remaining notes are on the crystal's structure and ground state.", "r²SCAN can give a metal moments that are too large, or that the real one lacks, and can choose the wrong order."], "caution": "The crystal's structure or ground state is in some doubt; see the notes after the results.", "structure": {"cell": {"a": 6.064}, "sites": [["Mn", "4a", 0, 0, 0], ["Ru", "4c", 0.25, 0.25, 0.25], ["Pd", "4d", 0.75, 0.75, 0.75], ["Ga", "4b", 0.5, 0.5, 0.5]], "relaxed_in": "r²SCAN", "starting_structure": "a calculated one from the Alexandria database"}, "values": {"is_altermagnet": false, "largest_spin_moment_within_a_sphere_μB": 3.84}, "ground_state": {"method": "r²SCAN", "program": "dft", "energy_above_hull_meV_per_atom": 43, "magnetic_order": "antiferromagnetic"}, "notes_on_the_results": {"notes": ["It isn't an altermagnet, since a translation takes one spin's atoms to the other's, which makes the two spins' bands the same at every k-point. None of the orders that were searched is one.", "The remaining notes are on the crystal's structure and ground state.", "In its magnetic order, a distortion shifts atoms by up to 0.01 Å, which is averaged out in the structure that is given."]}}